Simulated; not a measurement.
{"formula": "TlRhF4", "space_group": "C2/c", "property": "spin–orbit splittings at the band edges", "method": {"name": "r²SCAN with spin–orbit coupling", "program": "dft", "known_error": "In our tests on 11 semiconductors with no atom heavier than tellurium, r²SCAN's split-off energies were typically 5% under the measured ones (in Carrier and Wei, arXiv:cond-mat/0403409), while its gaps are usually too narrow, and its spin splittings have had only one test against measurement (Sakano et al., arXiv:1205.3005)."}, "notes": ["The bands, and so the gap, were made self-consistent with spin–orbit coupling, with no atom moved.", "The crystal has an inversion, which with time reversal keeps every level twofold, so no band's spins are split.", "Coordinates of k are in the reciprocal axes of the conventional cell.", "The remaining notes are on the crystal's structure and ground state.", "In our tests on compounds of Rh, Ir, Pd, Pt or Au with oxygen or a halogen, the gap in r²SCAN was typically 30 to 50% narrower than HSE06's, which may itself be too wide."], "values": {"r²SCAN_gap_without_the_coupling_eV": 1.16, "r²SCAN_gap_with_the_coupling_eV": 1.14, "valence_top_at": "zone-boundary point k = (0.5, 0.5, −0.5)", "conduction_bottom_at": "Γ", "valence_spin_splitting_meV": 0, "valence_spin_splitting_coefficient_α_eV_Å": 0, "conduction_spin_splitting_meV": 0, "conduction_spin_splitting_coefficient_α_eV_Å": 0}, "structure": {"cell": {"a": 14.154, "b": 5.191, "c": 5.206, "beta": 111.45}, "sites": [["Tl", "4e", 0, 0.2325, 0.25], ["Rh", "4c", 0.25, 0.25, 0], ["F", "8f", 0.1062, 0.3468, 0.8919], ["F", "8f", 0.2095, 0.0772, 0.6339]], "relaxed_in": "r²SCAN", "starting_structure": "a calculated one from the Open Quantum Materials Database"}, "ground_state": {"method": "r²SCAN", "program": "dft", "energy_above_hull_meV_per_atom": 0, "magnetic_order": "none"}, "notes_on_the_results": {"notes": ["Without the coupling, neither edge is a threefold level that lies clear of the other bands, so no split-off energy is given."]}, "run_times": {"this_property": ["r²SCAN+SOC single point with band energies (12 atoms, 60 k-points, with a search for the band edges over many further k-points): 16 s on 16 vCPUs (Intel Xeon)."]}}